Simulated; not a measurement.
{"formula": "Ba3MgNb2O9", "space_group": "P-3m1", "property": "band gap's change with temperature", "method": {"name": "the non-adiabatic theory of Allen, Heine and Cardona, with r²SCAN's electrons and harmonic phonons from displaced atoms in a supercell, and a learned potential's thermal expansion", "program": "VASP 6.6.1, with our DFT code for the Born charges, the electronic permittivity and the expansion's effect on the gap; UPET 0.3.1 for the learned potentials; phonopy 4.13.0 to test the phonons; and our own scripts for the force constants, the longest polar waves, Fröhlich's estimate and the expansion", "known_error": "In our tests on tetrahedral group IV, III–V and II–VI semiconductors, 12 slopes near 300 K were typically 12% off measurement, mostly too gentle, and 15 zero-point shifts 40% off (most against the values in Miglio et al., arXiv:2011.12765), mostly too large in size, but other crystals may err far more: in LiH the method missed nearly all of the gap's measured fall from 0 to 300 K."}, "notes": ["Each shift, and each change of the cell, is from the static crystal, whose atoms are at rest. A band edge's shift is positive upward in energy. The edges' wave vectors are the ground state's, and a real or warm crystal may order its valleys otherwise. Excitons, spin–orbit coupling and the phonons' anharmonicity are left out.", "The thermal expansion is by the quasi-harmonic approximation to first order, in the learned potential PET-OMAD, on a structure that the potential relaxed and DFT didn't. Its strains are put on the cell that is given, and DFT gives their effect on the gap.", "Such potentials' expansions are typically 10 to 20% off measurement, and sometimes far more, and they often err on which axis expands more.", "The phonons were calculated in one supercell, of 90 atoms and with one wave vector for its electrons, and interpolated to a mesh of 14×14×12, with a correction for longer polar waves.", "A broadening of the levels by 20 meV leaves the polar phonons' part of the slope unsure by about 20%, and usually too steep.", "Fröhlich's binding, αħω, is what the field of the polar phonons alone would give a carrier at its band edge, and is only for comparison. Its mass is the square of the mean of √m over directions and over the edge's bands, a polar phonon's energy from the edge.", "The gap at 300 K is the ground state's gap plus the shift, so it has that gap's error.", "The remaining notes are on the crystal's structure and ground state.", "In a wide-gap oxide of Ti, V, Nb, Ta, Mo or W, the gap in r²SCAN is typically 0 to 15% below the measured edge of absorption, by our tests."], "structure": {"cell": {"a": 5.785, "c": 7.1}, "sites": [["Ba", "1a", 0, 0, 0], ["Ba", "2d", "1/3", "2/3", 0.3331], ["Mg", "1b", 0, 0, 0.5], ["Nb", "2d", "1/3", "2/3", 0.8212], ["O", "3e", 0.5, 0, 0], ["O", "6i", 0.1718, 0.8282, 0.6745]], "relaxed_in": "r²SCAN", "starting_structure": "a measured one from the Crystallography Open Database"}, "values": {"slope_at_300_K_meV_per_K": -0.47, "zero_point_shift_meV": -469, "shift_at_300_K_meV": -532, "change_from_0_to_300_K_meV": -63, "band_gap_at_300_K_in_r²SCAN_eV": 2.77, "by_vibrations_at_a_fixed_lattice": {"slope_at_300_K_meV_per_K": -0.42, "zero_point_shift_meV": -460, "shift_at_300_K_meV": -514}, "by_thermal_expansion": {"slope_at_300_K_meV_per_K": -0.05, "zero_point_shift_meV": -9, "shift_at_300_K_meV": -18}, "valence_edge_at_a_fixed_lattice": {"at": "A", "slope_at_300_K_meV_per_K": 0.32, "zero_point_shift_meV": 266, "shift_at_300_K_meV": 311}, "conduction_edge_at_a_fixed_lattice": {"at": "Γ", "slope_at_300_K_meV_per_K": -0.11, "zero_point_shift_meV": -194, "shift_at_300_K_meV": -202}, "frohlich_coupling": {"hole": 3.8, "electron": 2.7}, "frohlich_binding_meV": {"hole": 272, "electron": 188}, "frohlich_mass_m_e": {"hole": 1.9, "electron": 0.93}, "mean_electronic_permittivity": 4.5, "mean_static_permittivity": 38.5, "mean_polar_phonon_meV": 71, "mean_phonon_meV": 39, "rms_displacement_along_one_axis_pm": {"O": {"0 K": 5.8, "300 K": 8.2}, "Mg": {"0 K": 5.0, "300 K": 7.1}, "Nb": {"0 K": 3.1, "300 K": 5.6}, "Ba": {"0 K": 3.5, "300 K": 7.6}}, "volume_change_in_a_learned_potential_percent": {"0 K": 0.73, "300 K": 1.4}, "axes_change_at_300_K_in_a_learned_potential_percent": {"a": 0.46, "c": 0.47}}, "measured": ["Measured: static permittivity 32 (perovskite, ceramic, 2 mol% Mn added, at 9.9 GHz).", "Measured: static permittivity 31 (ceramic, microwave frequency, sintered with Cu-B oxide aid).", "Measured: static permittivity 31 (ceramic, at microwave frequency)."], "ground_state": {"method": "r²SCAN", "program": "our DFT code", "energy_above_hull_meV_per_atom": 0, "band_gap_eV": 3.3, "magnetic_order": "none"}, "notes_on_the_results": {"notes": ["A second learned potential, PET-MAD, gives its own expansion, likewise of a structure that it relaxed, which moves the gap by −9 meV at 0 K and −16 meV at 300 K, with a slope of −0.042 meV/K.", "Halving that mesh moves the shifts at 0 and 300 K by 13 and 18 meV, and the slope by 0.05 meV/K.", "In VASP's runs for the vibrations, the gap between the wave vectors of the ground state's edges is 3.29 eV before any shift."]}, "run_times": {"this_property": ["Our DFT code, r²SCAN single point, 8 runs (15 atoms): from 9 s (4×4×4 k-mesh) to 17 s (243 k-points) on 4 vCPUs (AMD EPYC), summing to 1.9 min.", "Our DFT code, r²SCAN DFPT permittivity and Born charges with their ground state (15 atoms, 4×4×4 k-mesh, further k-points of its own for the field's response): 16 s on 16 vCPUs (AMD EPYC).", "The learned potential PET-OMAD, relaxation, and quasi-harmonic phonons in supercells (15-atom unit cell): 2.2 min on 4 vCPUs (AMD EPYC).", "Our DFT code, r²SCAN single point with band energies, 7 runs (15 atoms, 4×4×4 k-mesh, bands at 37 k-points): 10 to 13 s each on 4 vCPUs (AMD EPYC), summing to 78 s.", "The learned potential PET-MAD, relaxation, and quasi-harmonic phonons in supercells (15-atom unit cell): 4.1 min on 4 vCPUs (AMD EPYC)."]}}